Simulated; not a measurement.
{"formula": "Fe6CoPt5", "space_group": "Immm", "property": "relaxed structure and formation energy", "method": {"name": "r²SCAN", "program": "our DFT code", "known_error": "On magnetic metals in our tests, it missed measured formation enthalpies by 0.08 eV per atom and volumes by 2% on average. Its competing phases and elements may have used any of our builds. Put on one zero, their energies agreed within 0.13 meV per atom in nine of ten, but about one magnetic run in fifty ended in another state."}, "notes": ["A learned potential took the relaxation's first steps, and DFT finished it. No distortion of lower symmetry was looked for, except any that an order of spins or orbitals brings, so the crystal may be unstable against one.", "The values with spin–orbit coupling rest on a further run, with no atom moved and the spins started along c. All the others leave it out. In our tests on six compounds, our DFT code and VASP differed by 0.01 eV per atom on average in the coupling's effect on the formation energy.", "The hull is built from a list of measured and predicted phases of these elements, in the same method. Most of those were relaxed by a learned potential and then loosely by DFT, which in a few left the potential's cell as it was.", "In our tests the cohesive energies of 22 transition metals missed by 0.4 eV per atom on average, and a compound carries its elements' errors in proportion.", "The states at the Fermi level are averaged over about 0.1 eV.", "A label such as Fe1 counts that element's sites, in the structure's order.", "The formation energy is relative to ferromagnetic bcc Fe, ferromagnetic fcc Co (lower in r²SCAN than its usual form) and fcc Pt.", "Our list of phases has no other structure of this formula, so none was compared.", "r²SCAN puts the magnetic metals Cr, Fe and Co too low in energy beside many of their compounds, so one that has been made can seem unstable, most of all where that element is among its competing phases. In our tests, the formation energies of CoSb, Co₂P, Zr₂Co, HfCo₂, FeGe, FeSi and Cr₃Si lay about 0.1 to 0.2 eV per atom above measured ones, but those of Pt's alloys with Cr or Fe (CrPt₃, FePt, FePt₃ and Fe₃Pt) lay about as far below.", "r²SCAN can give a metal moments that are too large, or that the real one lacks, and can choose the wrong order."], "values": {"formation_energy_eV_per_atom": -0.28, "energy_above_hull_meV_per_atom": 41, "cohesive_energy_eV_per_atom": 5.37, "band_gap_eV": 0.0, "states_at_fermi_level_per_eV_per_atom": 0.72, "unenhanced_sommerfeld_coefficient_mJ_per_K2_per_mol_of_atoms": 1.69, "density_g_per_cm3": 13.97, "volume_Å3_per_atom": 13.57, "magnetic_order": "ferromagnetic", "kind_of_order_is_decided_in_this_method": true, "net_moment_μB_per_formula_unit": 22.61, "formation_energy_with_spin_orbit_eV_per_atom": -0.268, "band_gap_with_spin_orbit_eV": 0.0, "states_at_fermi_level_with_spin_orbit_per_eV_per_atom": 0.73, "dimensions_of_bonding": 3, "is_polar": false, "nearest_neighbours_Å": {"Fe–Co": 2.55, "Fe–Pt": 2.6}, "neighbours": {"Fe1": "2 Co at 2.60 Å, 6 Pt (2 at 2.60, 2 at 2.69 and 2 at 2.71 Å) and 4 Fe at 2.69 Å [cuboctahedron]", "Fe2": "1 Co at 2.55 Å, 7 Pt at 2.62 to 2.72 Å and 4 Fe (2 at 2.69 and 2 at 2.86 Å) [cuboctahedron]", "Co": "8 Fe (4 at 2.55 and 4 at 2.60 Å) and 4 Pt at 2.76 Å [cuboctahedron]", "Pt1": "8 Fe (4 at 2.63 and 4 at 2.71 Å) and 4 Pt at 2.73 Å [cuboctahedron]", "Pt2": "8 Fe (2 at 2.60, 4 at 2.62 and 2 at 2.72 Å), 2 Pt at 2.74 Å and 2 Co at 2.76 Å [cuboctahedron]", "Pt3": "8 Fe (2 at 2.67 and 6 at 2.69 Å) and 4 Pt (2 at 2.73 and 2 at 2.74 Å) [cuboctahedron]"}, "shortest_distances_of_other_pairs_Å": {"Co–Co": 3.9}, "lowest_mixture_of_other_formulas": [{"formula": "FePt", "space_group": "P4/mmm", "share_of_atoms": 0.833, "formation_energy_eV_per_atom": -0.341, "structure_is_from": "the Materials Project"}, {"formula": "FeCo", "space_group": "Pm-3m", "share_of_atoms": 0.167, "formation_energy_eV_per_atom": -0.219, "structure_is_from": "the Materials Project"}], "energy_above_that_mixture_meV_per_atom": 41}, "structure": {"cell": {"a": 3.897, "b": 7.197, "c": 11.609}, "sites": [["Fe", "4g", 0, 0.2389, 0], ["Fe", "8l", 0, 0.2579, 0.3398], ["Co", "2b", 0, 0.5, 0.5], ["Pt", "2c", 0.5, 0.5, 0], ["Pt", "4i", 0, 0, 0.1685], ["Pt", "4j", 0.5, 0, 0.3348]], "relaxed_in": "r²SCAN", "before_relaxation": {"source": "a calculated one from the Alexandria database", "space_group": "Immm", "cell": {"a": 3.838, "b": 7.445, "c": 11.451}, "sites": [["Fe", "4g", 0, 0.2434, 0], ["Fe", "8l", 0, 0.255, 0.3377], ["Co", "2b", 0, 0.5, 0.5], ["Pt", "2c", 0.5, 0.5, 0], ["Pt", "4i", 0, 0, 0.1629], ["Pt", "4j", 0.5, 0, 0.3326]]}}, "run_times": {"relaxation_and_ground_state": ["The learned potential PET-OMat, first guess at the structure, which DFT may not use (12 atoms): 10 s on 4 vCPUs (Intel Xeon).", "Our DFT code, r²SCAN single point, 9 runs (12 atoms): from 17 s (189 k-points, light settings) to 54 s (189 k-points, spin-polarised, light settings) on 4 vCPUs (Intel Xeon), summing to 5.4 min.", "Our DFT code, r²SCAN single point, 16 runs (spin-polarised): from 10 s (12 atoms, 288 k-points, light settings) to 89 s (48 atoms, 72 k-points, light settings) on 16 vCPUs (AMD EPYC), summing to 9.0 min.", "Our DFT code, r²SCAN relaxation, 4 runs (spin-polarised): from 26 s (12 atoms, 540 k-points, 4 steps) to 94 s (24 atoms, 144 k-points, 8 steps) on 16 vCPUs (AMD EPYC), summing to 3.3 min.", "Our DFT code, r²SCAN single point (24 atoms, 144 k-points, spin-polarised, light settings): 2.2 min on 16 vCPUs (AMD EPYC).", "Our DFT code, r²SCAN single point with band energies (12 atoms, 540 k-points, bands at 233 k-points, spin-polarised): 34 s on 16 vCPUs (AMD EPYC).", "Our DFT code, r²SCAN single point with density of states (12 atoms, 135 k-points, 1,080-point k-mesh for the density of states, spin-polarised): 24 s on 16 vCPUs (AMD EPYC).", "Our DFT code, r²SCAN+SOC single point with density of states (12 atoms, 135 k-points, 1,080-point k-mesh for the density of states): 74 s on 16 vCPUs (AMD EPYC).", "Together these used 4.8 vCPU-hours."]}}